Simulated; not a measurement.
{"guest": "Br", "face": "TaSi₂(10-12)", "about": "Br in place of Ta, from the face inwards. That bears on whether it gathers at the face of a growing film of TaSi2, or is buried in it. The face was cut from the crystal with a = 4.80, c = 6.59 Å, with Si outermost.", "method": "Plane-wave PAW DFT in VASP 6.6.1, with its usual datasets at 450 eV. rev-vdW-DF2 made the structures, from the proposals of the learned potential PET-MAD. RPBE, BEEF-vdW and r²SCAN+rVV10 are single points on those, with all lengths scaled to each one's own lattice. The face is an ideal one, in a small cell with no other defect, and energies are electronic unless they say otherwise. The slab is Ta24Si52, 10.2 Å thick with its lowest 24 atoms held, in a cell of 1.02 nm² by 23.9 Å. Its k-mesh is 2×2 shifted for structures and 4×3 shifted for energies, which are extrapolated from a Gaussian smearing of 0.2 eV, and have a dipole correction. The slab's runs have no spin, and each state was tested for a magnet from one start in rev-vdW-DF2. As the clean slab relaxed, an atom moved by 0.37 Å from the ideal cut. Against rev-vdW-DF2's, lengths are +0.6% in RPBE, +0.0% in BEEF-vdW, -0.5% in r²SCAN+rVV10. The guest is counted from HBr less ½ H2, in the gas, and the atom that it replaces from solid Ta, which needn't be in equilibrium with this compound.", "search": "One Ta atom was replaced in each of 4 of its planes. At each site, PET-MAD relaxed 32 starts up to 1.5 Å off the site, and DFT the lowest one or two that stayed within 2.4 Å of it and left the other atoms on theirs. Any structure in which whole planes of the film had slid was set aside, even if lower, since these values are for the unfaulted film. The guest may be lower between the atoms, on top of the face, or where a neighbour has filled the site, none of which is sought here, and nor is any barrier.", "known_errors": ["Our check against measurements, mostly quoted ones, had only lone atoms in pure metals, with no halogen and only two on a lattice site. It added the interstitials' zero-point energies. For the deepest H's energy against the enthalpy of solution in the bulk, in 14 cases (H), rev-vdW-DF2 was off by a mean 0.11 eV (24% of their mean size), and by 21% in the changes between them, which met our mark. The first figure is 42% in RPBE, 52% in BEEF-vdW and 23% in r²SCAN+rVV10. For the face's state against the deepest, beside the enthalpy of segregation, in 15 cases (C, S, Si and H), rev-vdW-DF2 was off by a mean 0.29 eV (23% of their mean size), and by 56% in the changes between them, which missed our mark. The first figure is 25% in RPBE, 25% in BEEF-vdW and 30% in r²SCAN+rVV10. Those on a lattice site were off by 0.70 eV (50%) and 0.75 eV (79%), against measurements that we had marked beforehand as weak.", "In random samples, the differences between a case's states and tops moved by a mean 0.01 eV (1% of their mean size) and at most 0.10 eV, in 174 cases, with two more k-points each way in rev-vdW-DF2. Lone atoms' formation energies then moved by a mean 0.01 eV (1% of their mean size) and at most 0.14 eV, in 171 cases. The Bader charges' grid wasn't tested.", "Our DFT code, a second code with its own datasets, differed on the energies between states and tops by a mean 0.02 eV (1% of their mean size) and at most 0.14 eV, in 122 cases, and in r²SCAN+rVV10 by a mean 0.02 eV (1% of their mean size) and at most 0.15 eV, in 122 cases. It didn't repeat the formation energies.", "On lattice sites, a larger slab moved those differences in rev-vdW-DF2 by a mean 0.11 eV (13% of their mean size) and at most 0.53 eV, in 18 cases, and the formation energies by a mean 0.09 eV (5% of their mean size) and at most 0.59 eV, in 20 cases.", "Between the atoms, a larger slab moved those differences in rev-vdW-DF2 by a mean 0.08 eV (4% of their mean size) and at most 0.37 eV, in 9 cases, and the formation energies by a mean 0.05 eV (4% of their mean size) and at most 0.20 eV, in 9 cases.", "With three times the starts, on the same potential, 1 of 119 states and 1 of 15 tops were new or over 0.05 eV lower."], "sites": [{"site_under_the_outermost_atoms_Å": 0.8, "outcome": "No minimum was found with the guest on that site. DFT's starts ended 2 with the guest over 2.4 Å from the site."}, {"site_under_the_outermost_atoms_Å": 1.2, "outcome": "No minimum was found with the guest on that site. DFT's starts ended 2 with the guest over 2.4 Å from the site."}, {"site_under_the_outermost_atoms_Å": 3.3, "outcome": "No minimum was found with the guest on that site. DFT's starts ended 4 with one of the film's atoms moved by over 1.5 Å."}, {"site_under_the_outermost_atoms_Å": 4.2, "the_guest_lies": "beside or over the vacancy, rather than in it", "formation_energy_eV": {"rev-vdW-DF2": 5.57, "RPBE": 6.34, "BEEF-vdW": 6.25, "r²SCAN+rVV10": 6.35, "range": "0.78 eV, 13% of their mean size", "signs": "agree"}, "in_rev-vdW-DF2": {"move_off_the_site_Å": 1.12, "height_over_the_clean_face's_outermost_atoms_Å": -3.19, "nearest_neighbours_Å": {"Si": [2.51, 2.64, 2.81, 2.91, 2.95], "Ta": [2.7, 2.82]}, "bader_charge_e": -0.58, "largest_move_of_a_film_atom_Å": 1.41, "it_and_its_neighbours_Å": "Br 0.00 0.00 -3.19; Si 1.74 1.79 -2.92; Si -2.11 -1.59 -3.27; Ta 1.62 -0.64 -1.12; Si -0.84 0.17 -0.51; Ta -0.75 2.66 -3.75; Si 0.45 -2.68 -2.14; Si -2.10 0.78 -5.10"}}], "doubts": ["Some of these results are doubtful; see the notes after them."], "notes_on_the_results": {"doubts": ["The state at 4.2 Å has one of the film's atoms 1.4 Å off its site, so its energy includes that rearrangement."]}, "run_times": ["rev-vdW-DF2 single points on a crystal at several volumes in VASP, 2 runs (1 to 9 atoms): 398 to 716 s each on 16 vCPUs (AMD EPYC).", "RPBE single points on a crystal at several volumes in VASP, 2 runs (1 to 9 atoms): 25 to 119 s each on 16 vCPUs (AMD EPYC).", "BEEF-vdW single points on a crystal at several volumes in VASP, 2 runs (1 to 9 atoms): 386 to 758 s each on 16 vCPUs (AMD EPYC).", "r²SCAN+rVV10 single points on a crystal at several volumes in VASP, 2 runs (1 to 9 atoms): 97 to 454 s each on 16 vCPUs (AMD EPYC).", "a search with the learned potential PET-MAD, 5 runs (76 atoms): 63 to 200 s each on 16 vCPUs (AMD EPYC).", "rev-vdW-DF2 relaxation of a slab in VASP, with the learned potential PET-MAD choosing the steps, 13 runs (76 atoms): 515 to 4,268 s each on 16 vCPUs (AMD EPYC, Intel Xeon).", "rev-vdW-DF2 single point on a slab in VASP, with Bader's charges by critic2, 2 runs (76 atoms): 468 to 566 s each on 16 vCPUs (AMD EPYC).", "RPBE, BEEF-vdW and r²SCAN+rVV10 single points on a slab in VASP, 2 runs (76 atoms): 2,174 to 2,756 s each on 16 vCPUs (AMD EPYC, Intel Xeon).", "rev-vdW-DF2 test for spin in VASP, 2 runs (76 atoms): 526 to 762 s each on 16 vCPUs (AMD EPYC, Intel Xeon).", "rev-vdW-DF2 relaxation of a molecule, and its single points in four functionals, in VASP, 2 runs (2 atoms): 132 to 145 s each on 16 vCPUs (AMD EPYC)."]}